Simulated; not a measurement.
{"formula": "BaSi4O9", "space_group": "P321", "property": "Seebeck coefficient against doping and temperature", "of": {"carriers": "electrons"}, "method": {"name": "Boltzmann equation at a constant relaxation time, on HSE06's bands with spin–orbit coupling, as our own script fitted them to its levels and r²SCAN's", "program": "The DFT code and BoltzTraP2 26.3.1", "known_error": "In our only tests with gaps over 1 eV in r²SCAN, on three oxides and TiCoSb, whose gaps reach 2.2 eV, it fell short of all 14 measured coefficients, typically by a third. Our checks add no k-points between the lines that a note describes, so a value can occasionally be off by several times what they show, above all where many bands cross near an edge, as in a supercell."}, "notes": ["Each mass is that of one parabolic band with as many electrons and the same conductivity or Seebeck coefficient.", "The values without an axis are for grains of all orientations side by side.", "While one sign of carrier conducts, the coefficient depends on how the relaxation time changes with energy, and not on its length. The second set of values has scattering in proportion to the density of states, which in doped crystals missed measurements by more, nearly always falling short, and sometimes had the wrong sign.", "Doping only moves the Fermi level in the static crystal's bands, which is crude at 10²¹ per cm³. Phonon drag and polarons are left out, and whether the crystal can be so doped or so heated isn't calculated.", "The remaining notes are on the crystal's structure and ground state.", "The measured crystal that matches it was made under high pressure, and may be only metastable at normal pressure.", "A real form can lie above another if it is made at high pressure or temperature. DFT can also misrank two forms, as r²SCAN puts rutile above anatase, and hcp Co above bcc.", "The gap in r²SCAN is typically 20 to 30% too narrow, by our tests."], "caution": "Some of these results are doubtful; see the notes after them.", "values": {"net_doping_per_cm3": [1e+18, 1e+19, 1e+20, 1e+21], "seebeck_coefficient_microvolt_per_K": {"300 K": [-439, -246, -90, -35], "600 K": [-536, -340, -161, -67], "900 K": [-601, -404, -218, -94]}, "seebeck_coefficient_with_scattering_by_density_of_states_microvolt_per_K": {"300 K": [-389, -198, -53, 15], "600 K": [-476, -280, -103, -8], "900 K": [-529, -332, -145, -40]}, "seebeck_coefficient_by_axis_microvolt_per_K": {"a": {"300 K": [-434, -241, -83, 4], "600 K": [-521, -325, -142, -3], "900 K": [-570, -372, -181, -15]}, "c": {"300 K": [-443, -251, -96, -48], "600 K": [-548, -352, -176, -88], "900 K": [-624, -427, -243, -116]}}, "conductivity_over_relaxation_time_1e18_per_ohm_m_s": {"300 K": [0.044, 0.43, 4.1, 27], "600 K": [0.04, 0.4, 3.8, 27], "900 K": [0.037, 0.36, 3.5, 26]}, "conductivity_over_relaxation_time_by_axis_1e18_per_ohm_m_s": {"a": {"300 K": [0.033, 0.32, 2.8, 10], "600 K": [0.028, 0.28, 2.5, 9.5], "900 K": [0.023, 0.23, 2.1, 8.5]}, "c": {"300 K": [0.066, 0.66, 6.5, 61], "600 K": [0.065, 0.65, 6.4, 61], "900 K": [0.064, 0.64, 6.3, 61]}}, "fermi_level_above_the_conduction_band_bottom_eV": {"300 K": [-0.07, 0.0, 0.11, 0.39], "600 K": [-0.19, -0.07, 0.08, 0.37], "900 K": [-0.34, -0.16, 0.04, 0.35]}, "conductivity_mass_in_electron_masses": {"300 K": [0.64, 0.65, 0.69, 1.0], "600 K": [0.7, 0.7, 0.74, 1.1], "900 K": [0.77, 0.77, 0.81, 1.1]}, "seebeck_mass_in_electron_masses": {"300 K": [0.65, 0.66, 0.69, 1.2], "600 K": [0.69, 0.7, 0.73, 1.2], "900 K": [0.77, 0.77, 0.81, 1.1]}, "highest_power_factor_over_relaxation_time_1e10_W_per_m_K2_s": {"300 K": 3.5, "600 K": 12, "900 K": 23}, "doping_at_that_power_factor_per_cm3": {"300 K": 5e+19, "600 K": 1e+21, "900 K": 1e+21}, "seebeck_coefficient_at_that_power_factor_microvolt_per_K": {"300 K": -131, "600 K": -67, "900 K": -96}, "with_a_coefficient_of_at_least_100_microvolt_per_K": {"highest_power_factor_over_relaxation_time_1e10_W_per_m_K2_s": {"600 K": 11, "900 K": 23}, "doping_at_that_power_factor_per_cm3": {"600 K": 3e+20, "900 K": 9e+20}, "seebeck_coefficient_at_that_power_factor_microvolt_per_K": {"600 K": -100, "900 K": -100}}, "gap_of_these_bands_eV": 6.45}, "structure": {"cell": {"a": 11.266, "c": 4.487}, "sites": [["Ba", "3e", 0.3343, 0, 0], ["Si", "1a", 0, 0, 0], ["Si", "2d", "1/3", "2/3", 0.9032], ["Si", "3f", 0.8188, 0, 0.5], ["Si", "6g", 0.1477, 0.6649, 0.4125], ["O", "3f", 0.5289, 0, 0.5], ["O", "6g", 0.0713, 0.1491, 0.7657], ["O", "6g", 0.1114, 0.7863, 0.33], ["O", "6g", 0.186, 0.6018, 0.1308], ["O", "6g", 0.2586, 0.7406, 0.6759]], "relaxed_in": "r²SCAN", "starting_structure": "a measured one from the Crystallography Open Database"}, "ground_state": {"method": "r²SCAN", "program": "dft", "energy_above_hull_meV_per_atom": 30, "magnetic_order": "none"}, "notes_on_the_results": {"notes": ["The bands are r²SCAN's, corrected by a fit to HSE06's own levels at 36 k-points. Near the edges the fit misses a point that is left out of it by about 2 meV, on average.", "The bands have a gap of 6.45 eV, against a gap of 5.32 eV in r²SCAN with spin–orbit coupling.", "Within 0.3 eV of their bottom, the conduction bands have minima at Γ (one valley).", "The sums count the calculated bands' states within 1.2 eV of the band edges, with BoltzTraP2's limit on the Fermi function's argument (fd._FD_XMAX) set to 60. For the second set, our script finds the mean squared velocity at each energy in bins of 0.005 meV, on up to eight randomly shifted k-meshes.", "BoltzTraP2 interpolated the bands from 562 k-points that symmetry leaves distinct, and misses further points near the edges by about 2 meV. The crystal's lattice planes lie up to 9.8 Å apart, so each k-point near a band edge was put on a line of 16 across the zone, at right angles to those planes. As a check, the sums were repeated with lines of half as many, with other random shifts. That changes the given tables of Seebeck coefficients and conductivities by 5% or less, with a coefficient's size taken as at least 86 μV/K and at most 500.", "The highest power factor is sought among the dopings of 10¹⁷ to 10²¹ per cm³ that give the coefficient the carriers' own sign, and leave the Fermi level within 0.5 eV of the gap. At 600 K it is still rising at one of those limits. At 600 and 900 K its coefficient is under 100 μV/K in size, so the carriers' own conduction of heat would leave a poor thermoelectric.", "The remaining notes are on the crystal's structure and ground state.", "The crystal's relaxation began in space group P3 with 42 atoms in the primitive cell, and ended within 0.03 Å of the higher symmetry of space group P321.", "Another structure of this formula, one from the Materials Project in space group P-6c2, lies 21 meV per atom below the crystal."]}, "run_times": {"this_property": ["r²SCAN+SOC single point with band energies, 12 runs (42 atoms, 20 k-points): from 40 s (bands at 6 k-points) to 7.0 min (bands at 63 k-points) on 16 vCPUs, summing to 47 min.", "Gaussian-process model of a hybrid's correction to the bands, 3 runs: 1 s each on 4 vCPUs (AMD EPYC), summing to 3 s.", "HSE06+SOC single point with band energies, 5 runs (42 atoms, 16 k-points, bands at 6 k-points, light settings): 13 to 17 min each on 16 vCPUs (AMD EPYC), summing to 74 min.", "BoltzTraP2, band interpolation and Boltzmann transport, 2 runs (42 atoms, 42 bands): 51 s (242 irreducible k-points) and 58 s (562 irreducible k-points) on 4 vCPUs (AMD EPYC).", "BoltzTraP2, band interpolation and search for valleys (42 atoms, 42 bands, 62 irreducible k-points): 3 s on 4 vCPUs (AMD EPYC).", "Together these used 32 vCPU-hours."]}}